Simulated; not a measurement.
{"material": "amorphous SiO₂/largely crystalline HfO₂ with an oxide layer of 75% Dy and 25% Ba", "family": "dipole layers between amorphous silica and largely crystalline hafnia", "design": {"dopant": "Dy", "codopant": "Ba", "share": 25}, "added_cations_1e14_per_cm2": {"Ba": 1.81, "Dy": 5.44}, "method": "Learned potentials made this structure. NEP89 quenched the two films, and PET-MAD relaxed them, and then, with every mass set to 25 u, melted the middle of the stack at 5000 K, held it at 3200 K for 4.5 ps, cooled it to 1400 K in 9 ps and then to 100 K, and relaxed it. r²SCAN in our DFT code at 500 eV (PAW, Γ point, dipole correction) then relaxed it for up to 12 steps, towards 0.12 eV/Å. Atoms tagged 0 stayed where the potentials put them, and those tagged 2 moved as one body. The undoped stacks' and crystalline oxides' values were calculated beforehand in our DFT code, with the same PAW files. A threshold shift is the vacuum step of a blank, which is the same stack with a layer of HfO₂, less this stack's. The learned potential is poor for open 4f shells, so it melted Y in place of Dy, and only the DFT relaxation tells the two apart. There Dy is trivalent, with its 4f electrons held in the core, so their levels are left out of the gap.", "check_against_measurements": "This method missed its check: for six elements, differences between mean shifts were 0.32 V off, where 0.25 was allowed and predicting no change gives 0.44. That supports a large change's direction, and not its size. The other quantities are unchecked. No measured shift was compared for Ba. Measured with Dy alone, in other stacks: about −0.25 V from a 1 nm cap, of which an unknown share reached the interface (Van Elshocht et al., Journal of Vacuum Science and Technology B 27, 209, 2009).", "limits": "There is no silicon channel, gate metal or fixed charge, and the layer was put at the interface by hand. The potentials have no explicit long-range electrostatics. PET-MAD's energies favour large dipoles more than r²SCAN's do, so it probably exaggerates differences between layers. The slab's free faces can set its gap. The melt's height is fixed by an assumed volume for each oxide, which the added thickness mostly repeats.", "note": "This is one small glass. Its step scatters from glass to glass by 0.6 to 1.2 V, depending on the layer, so only the mean of many is a prediction. A state's shares are as our DFT code divides it among the atoms, and another division would give other shares.", "caution": "Some of these results are doubtful; see the notes after them.", "zero_of_the_shifts": "The blank only adds HfO₂ to HfO₂, which should shift nothing, yet its vacuum step lies 0.26 ± 0.05 V from that of the stack with no layer, for an unknown cause. So the zero of these shifts is unsure by about that much, and those from the blank were mostly more negative than the measured ones.", "threshold_shift_of_all_cells_V": {"mean": -0.667, "standard_error": 0.075, "cells": 128, "mean_from_the_stack_with_no_layer": -0.402}, "r2SCAN": {"vacuum_step_hafnia_less_silica_eV": -1.638, "slab_gap_eV": 3.672, "highest_filled_state_shares": {"O": 0.92, "Si": 0.04, "Hf": 0.0, "Ba": 0.04, "Dy": 0.0}, "lowest_empty_state_shares": {"O": 0.39, "Si": 0.0, "Hf": 0.61, "Ba": 0.0, "Dy": 0.0}, "threshold_shift_V": 0.408, "largest_force_left_eV_per_angstrom": 0.105, "dopants": {"Ba": {"effective_coordination_number": 5.11, "oxygen_bond_angstrom": 2.705, "share_of_its_oxygens_on_Si": 0.83, "share_of_its_oxygens_on_Hf": 0.33}, "Dy": {"effective_coordination_number": 5.53, "oxygen_bond_angstrom": 2.277, "share_of_its_oxygens_on_Si": 0.3, "share_of_its_oxygens_on_Hf": 0.67}}, "Si_O_Si_bridges": 43, "oxygens_on_one_Si": 10, "O_O_bonds": 0}, "structure_from_the_learned_potentials": {"cell_angstrom": [10.5, 10.5, 29.0], "elements": "O Si O O Si Si O O O O O Si O Si O Si O O Si O O O O Si Si O Si O Si O Si O O O Si Si O O Si O O O Si O Si O Si Si Si O O O Si Si O O O Si O O O O O O O Si O O O O O O O O O Hf Hf O O O O O O O O Hf O O O O O O O Hf O O O O O O Hf Hf O O O O Hf O Hf Hf O O O Hf Hf O O O O Hf O O O Hf O Hf O O O Hf Hf Hf O Hf O Hf O Hf Hf Hf Hf O O Hf O O O O Ba O O Dy Dy O O O O Dy Dy Dy O Ba Dy", "tags": "1000001100100110001011011011110010101011100100010011000011100010000010102122111222221221122212122111122111111221111212211121222222222211112211111111111111111111111", "positions_angstrom": [[8.36, 9.531, 9.438], [5.124, 1.172, 6.036], [5.323, 3.706, 8.374], [8.865, 1.651, 5.739], [7.66, 2.62, 6.258], [10.136, 1.412, 6.709], [9.885, 1.166, 12.798], [3.993, 0.403, 10.113], [8.237, 4.099, 6.006], [4.528, 6.225, 8.38], [0.143, 8.61, 12.437], [8.641, 9.618, 7.866], [7.549, 8.554, 5.015], [0.153, 4.027, 15.48], [1.3, 2.398, 10.006], [0.167, 6.698, 8.4], [8.772, 8.165, 7.164], [3.753, 8.69, 8.841], [2.889, 10.006, 9.261], [9.89, 0.076, 7.588], [7.635, 2.477, 12.951], [4.824, 1.261, 12.38], [0.75, 8.021, 7.604], [9.844, 7.564, 11.447], [0.492, 8.631, 14.086], [2.434, 0.303, 7.9], [7.258, 8.805, 10.383], [8.235, 7.936, 11.386], [1.642, 4.026, 10.175], [3.126, 4.305, 9.647], [5.025, 7.752, 8.425], [9.002, 6.321, 5.196], [6.167, 1.797, 10.094], [10.246, 2.674, 7.738], [8.994, 2.276, 12.076], [6.013, 2.256, 8.571], [1.85, 9.538, 14.322], [3.163, 4.462, 6.977], [10.261, 2.761, 9.394], [1.666, 4.598, 11.696], [6.324, 9.884, 11.147], [3.552, 1.296, 5.656], [1.809, 5.321, 6.675], [0.629, 7.154, 14.701], [9.44, 5.14, 6.224], [1.423, 5.681, 8.228], [2.34, 0.419, 6.29], [0.309, 4.806, 12.574], [8.935, 7.883, 5.556], [7.305, 10.165, 7.142], [1.694, 9.749, 10.24], [10.43, 2.445, 15.549], [4.047, 4.688, 8.369], [1.264, 8.144, 6.055], [5.156, 1.198, 7.674], [0.493, 4.634, 5.954], [6.257, 7.867, 9.503], [5.331, 0.7, 10.985], [9.132, 2.158, 10.401], [9.471, 5.82, 7.702], [0.996, 1.225, 5.884], [10.416, 8.448, 5.151], [10.01, 6.178, 12.298], [2.024, 6.709, 5.808], [6.22, 2.295, 5.546], [6.49, 9.203, 6.093], [7.465, 2.416, 7.862], [5.609, 8.139, 6.949], [10.345, 7.216, 9.921], [2.268, 9.375, 5.768], [0.064, 4.346, 9.732], [5.518, 10.246, 5.359], [4.45, 5.022, 23.935], [5.601, 6.963, 18.302], [6.935, 10.271, 22.168], [8.41, 3.271, 23.555], [9.446, 6.771, 19.784], [2.407, 8.039, 16.697], [0.364, 8.419, 20.312], [1.685, 3.268, 22.169], [4.452, 8.52, 23.932], [6.932, 3.272, 22.172], [9.657, 3.28, 21.967], [4.453, 1.521, 23.932], [0.374, 10.06, 18.298], [5.82, 5.022, 22.462], [4.41, 10.273, 21.975], [5.271, 5.004, 20.227], [5.58, 10.198, 18.142], [1.685, 6.768, 22.171], [2.01, 1.516, 23.982], [9.705, 1.523, 23.921], [8.171, 6.741, 18.086], [0.571, 5.018, 22.454], [0.122, 3.35, 18.328], [7.264, 8.522, 23.983], [2.009, 5.016, 23.984], [2.736, 3.59, 18.745], [2.906, 10.322, 17.848], [4.697, 8.494, 15.139], [9.449, 3.396, 19.897], [0.574, 8.517, 22.452], [4.406, 6.773, 21.977], [8.291, 5.107, 20.103], [8.058, 0.108, 18.74], [7.912, 2.921, 18.79], [6.73, 1.493, 17.986], [2.746, 6.391, 18.899], [3.279, 9.754, 15.831], [0.575, 1.517, 22.451], [7.265, 1.52, 23.982], [5.421, 3.116, 18.149], [3.132, 8.657, 19.911], [9.617, 10.109, 19.851], [4.33, 3.071, 19.833], [2.01, 8.519, 23.983], [1.298, 4.721, 16.435], [6.934, 6.771, 22.173], [1.687, 10.269, 22.166], [1.375, 5.001, 18.425], [5.636, 8.616, 20.309], [0.237, 6.872, 18.131], [9.703, 5.023, 23.928], [6.941, 8.585, 18.524], [9.705, 8.52, 23.923], [8.411, 6.769, 23.556], [4.405, 3.276, 21.977], [9.658, 6.772, 21.967], [7.263, 5.021, 23.985], [3.155, 3.267, 23.561], [8.411, 10.27, 23.553], [5.822, 1.52, 22.461], [9.661, 10.272, 21.967], [3.157, 10.267, 23.558], [0.011, 1.505, 20.255], [6.649, 8.659, 14.864], [5.628, 1.468, 20.27], [4.371, 6.947, 19.867], [3.157, 6.767, 23.561], [5.823, 8.522, 22.46], [4.287, 10.321, 19.724], [5.832, 4.103, 14.528], [0.355, 5.08, 20.272], [1.71, 8.461, 18.474], [7.07, 10.376, 14.113], [7.547, 8.781, 16.588], [9.757, 9.268, 14.951], [8.332, 8.45, 20.01], [1.999, 0.681, 12.17], [7.262, 1.667, 16.126], [7.608, 6.937, 14.494], [8.978, 0.847, 14.841], [9.307, 7.16, 16.098], [9.571, 3.801, 12.35], [4.008, 0.964, 15.301], [3.061, 1.407, 19.998], [9.236, 4.877, 15.553], [5.734, 1.858, 14.298], [7.65, 4.759, 13.923], [1.521, 1.573, 18.457], [0.883, 4.482, 14.039], [3.069, 6.157, 15.12], [6.798, 4.964, 18.514]]}, "structure_after_r2SCAN": {"cell_angstrom": [10.5, 10.5, 29.0], "elements": "O Si O O Si Si O O O O O Si O Si O Si O O Si O O O O Si Si O Si O Si O Si O O O Si Si O O Si O O O Si O Si O Si Si Si O O O Si Si O O O Si O O O O O O O Si O O O O O O O O O Hf Hf O O O O O O O O Hf O O O O O O O Hf O O O O O O Hf Hf O O O O Hf O Hf Hf O O O Hf Hf O O O O Hf O O O Hf O Hf O O O Hf Hf Hf O Hf O Hf O Hf Hf Hf Hf O O Hf O O O O Ba O O Dy Dy O O O O Dy Dy Dy O Ba Dy", "tags": "1000001100100110001011011011110010101011100100010011000011100010000010102122111222221221122212122111122111111221111212211121222222222211112211111111111111111111111", "positions_angstrom": [[8.364, 9.511, 9.435], [5.124, 1.172, 6.036], [5.323, 3.706, 8.374], [8.865, 1.651, 5.739], [7.66, 2.62, 6.258], [10.136, 1.412, 6.709], [9.815, 0.881, 12.61], [3.955, 0.41, 10.075], [8.237, 4.099, 6.006], [4.528, 6.225, 8.38], [0.166, 8.377, 12.394], [8.641, 9.618, 7.866], [7.549, 8.554, 5.015], [0.073, 3.629, 15.267], [1.29, 2.371, 10.023], [0.167, 6.698, 8.4], [8.772, 8.165, 7.164], [3.753, 8.69, 8.841], [2.866, 9.991, 9.251], [9.89, 0.076, 7.588], [7.595, 2.201, 12.839], [4.751, 1.169, 12.349], [0.75, 8.021, 7.604], [9.767, 7.421, 11.426], [0.48, 8.316, 14.034], [2.434, 0.303, 7.9], [7.249, 8.784, 10.359], [8.188, 7.901, 11.376], [1.622, 4.009, 10.146], [3.116, 4.285, 9.634], [5.025, 7.752, 8.425], [9.002, 6.321, 5.196], [6.132, 1.804, 10.099], [10.246, 2.674, 7.738], [8.953, 2.046, 11.951], [6.013, 2.256, 8.571], [1.819, 9.231, 14.298], [3.163, 4.462, 6.977], [10.259, 2.712, 9.38], [1.605, 4.654, 11.631], [6.289, 9.869, 11.069], [3.552, 1.296, 5.656], [1.809, 5.321, 6.675], [0.587, 6.81, 14.572], [9.44, 5.14, 6.224], [1.423, 5.681, 8.228], [2.34, 0.419, 6.29], [0.201, 4.659, 12.472], [8.935, 7.883, 5.556], [7.305, 10.165, 7.142], [1.676, 9.695, 10.221], [10.354, 2.051, 15.288], [4.047, 4.688, 8.369], [1.264, 8.144, 6.055], [5.156, 1.198, 7.674], [0.493, 4.634, 5.954], [6.261, 7.828, 9.492], [5.29, 0.672, 10.945], [9.099, 2.028, 10.28], [9.471, 5.82, 7.702], [0.996, 1.225, 5.884], [10.416, 8.448, 5.151], [9.814, 5.981, 12.206], [2.024, 6.709, 5.808], [6.22, 2.295, 5.546], [6.49, 9.203, 6.093], [7.465, 2.416, 7.862], [5.609, 8.139, 6.949], [10.306, 7.165, 9.909], [2.268, 9.375, 5.768], [0.03, 4.301, 9.707], [5.518, 10.246, 5.359], [4.275, 4.474, 23.674], [5.434, 6.412, 18.034], [6.76, 9.723, 21.906], [8.234, 2.724, 23.293], [9.279, 6.238, 19.518], [2.424, 7.556, 16.526], [0.197, 7.882, 20.061], [1.51, 2.72, 21.908], [4.277, 7.972, 23.671], [6.757, 2.724, 21.911], [9.482, 2.732, 21.706], [4.278, 0.973, 23.671], [0.197, 9.517, 18.043], [5.645, 4.474, 22.201], [4.235, 9.725, 21.714], [5.126, 4.459, 19.962], [5.369, 9.628, 17.84], [1.51, 6.22, 21.91], [1.835, 0.968, 23.721], [9.53, 0.975, 23.66], [8.008, 6.233, 17.816], [0.396, 4.471, 22.193], [-0.06, 2.84, 18.068], [7.089, 7.974, 23.722], [1.834, 4.468, 23.723], [2.558, 3.062, 18.547], [2.743, 9.832, 17.705], [4.655, 8.042, 14.893], [9.278, 2.864, 19.64], [0.399, 7.969, 22.19], [4.231, 6.226, 21.715], [8.123, 4.579, 19.808], [7.846, -0.454, 18.544], [7.717, 2.359, 18.608], [6.548, 0.941, 17.788], [2.583, 5.864, 18.676], [3.304, 9.301, 15.736], [0.4, 0.97, 22.19], [7.09, 0.972, 23.721], [5.24, 2.572, 17.89], [2.972, 8.109, 19.691], [9.444, 9.564, 19.594], [4.169, 2.538, 19.58], [1.835, 7.971, 23.721], [1.232, 4.248, 16.24], [6.759, 6.223, 21.911], [1.512, 9.721, 21.905], [1.219, 4.482, 18.212], [5.475, 8.075, 20.042], [0.093, 6.363, 17.87], [9.528, 4.476, 23.667], [6.775, 8.037, 18.266], [9.53, 7.972, 23.662], [8.236, 6.222, 23.294], [4.23, 2.729, 21.716], [9.482, 6.224, 21.706], [7.088, 4.473, 23.724], [2.98, 2.719, 23.3], [8.236, 9.722, 23.291], [5.647, 0.973, 22.199], [9.485, 9.724, 21.706], [2.982, 9.719, 23.297], [-0.157, 0.965, 19.993], [6.585, 8.269, 14.588], [5.461, 0.912, 19.992], [4.221, 6.402, 19.608], [2.982, 6.219, 23.3], [5.648, 7.974, 22.199], [4.098, 9.784, 19.474], [5.809, 3.753, 14.566], [0.181, 4.55, 20.03], [1.568, 7.933, 18.242], [6.985, 10.026, 13.913], [7.415, 8.307, 16.344], [9.698, 8.921, 14.85], [8.164, 7.898, 19.759], [1.963, 0.523, 12.218], [7.208, 1.202, 15.982], [7.571, 6.569, 14.221], [8.891, 0.47, 14.625], [9.193, 6.763, 15.894], [9.525, 3.572, 12.242], [4.015, 0.537, 15.25], [2.892, 0.886, 19.793], [9.162, 4.488, 15.354], [5.683, 1.535, 14.28], [7.573, 4.402, 13.765], [1.352, 1.058, 18.256], [0.818, 4.168, 13.875], [3.047, 5.681, 14.94], [6.635, 4.416, 18.222]]}, "notes_on_the_results": {"known_limit": "Where our DFT code holds a lanthanide's 4f shell in the core, it uses pslibrary's PAW files with an added f projector. That projector was set by agreement with VASP, so a repeat in VASP isn't wholly independent. "}, "run_times": ["melt and quench of 2 cells with the learned potential PET-MAD, 64 runs (163 atoms): 2,041 to 4,757 s each on 4 vCPUs (AMD EPYC, Intel Xeon).", "r²SCAN relaxation in our DFT code, 128 runs (163 atoms): 119 to 1,450 s each on 16 vCPUs (AMD EPYC, Intel Xeon).", "HSE06 single point in our DFT code, 4 runs (163 atoms): 458 to 1,595 s each on 16 vCPUs (AMD EPYC, Intel Xeon)."]}